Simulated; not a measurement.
{"formula": "Sr3Au3Ga8", "space_group": "C2/m", "property": "electric field gradients and quadrupole couplings", "method": {"name": "r²SCAN", "program": "dft", "known_error": "These runs use's own PAW data, which differ from the ground state's."}, "notes": ["The gradients are for atoms at rest. Vzz is the tensor's principal value of largest size. A coupling is the size of eQVzz/h, for the isotope's tabulated quadrupole moment Q (Stone, IAEA, INDC(NDS)-0833, 2021). A site's number counts its element's sites in the structure's order.", "Spin–orbit coupling is left out, which can move the gradients at and beside Au. In our tests it moved some heavy elements' by next to nothing, and Bi's in Bi₂Se₃ by over half."], "caution": "Some of these results are doubtful; see the notes after them.", "values": {"sites": {"Sr1": {"Vzz_1e21_V_per_m2": -3.81, "asymmetry": 0.78, "isotope": "87Sr", "quadrupole_coupling_size_MHz": 28.1, "highest_NQR_line_MHz": 4.44}, "Sr2": {"Vzz_1e21_V_per_m2": -2.57, "asymmetry": 0.99, "isotope": "87Sr", "quadrupole_coupling_size_MHz": 19.0, "highest_NQR_line_MHz": 2.9}, "Au1": {"Vzz_1e21_V_per_m2": -5.15, "asymmetry": 0.36, "Vzz_axis": "at 56° to its shortest bond (to Ga)", "isotope": "197Au", "quadrupole_coupling_size_MHz": 68.1, "highest_NQR_line_MHz": 34.8}, "Au2": {"Vzz_1e21_V_per_m2": 12.0, "asymmetry": 0.39, "Vzz_axis": "towards a neighbouring Ga", "isotope": "197Au", "quadrupole_coupling_size_MHz": 159, "highest_NQR_line_MHz": 81.5}, "Ga1": {"Vzz_1e21_V_per_m2": 5.98, "asymmetry": 0.45, "isotope": "69Ga", "quadrupole_coupling_size_MHz": 24.7, "highest_NQR_line_MHz": 12.8}, "Ga2": {"Vzz_1e21_V_per_m2": -5.5, "asymmetry": 0.52, "isotope": "69Ga", "quadrupole_coupling_size_MHz": 22.8, "highest_NQR_line_MHz": 11.9}, "Ga3": {"Vzz_1e21_V_per_m2": 1.24, "asymmetry": 0.06, "isotope": "69Ga", "quadrupole_coupling_size_MHz": 5.14, "highest_NQR_line_MHz": 2.57}, "Ga4": {"Vzz_1e21_V_per_m2": -3.78, "asymmetry": 0.67, "isotope": "69Ga", "quadrupole_coupling_size_MHz": 15.6, "highest_NQR_line_MHz": 8.38}}}, "structure": {"cell": {"a": 16.354, "b": 4.497, "c": 9.762, "beta": 125.86}, "sites": [["Sr", "2a", 0, 0, 0], ["Sr", "4i", 0.2987, 0, 0.2971], ["Au", "2c", 0, 0, 0.5], ["Au", "4i", 0.3475, 0, 0.9883], ["Ga", "4i", 0.1454, 0, 0.8666], ["Ga", "4i", 0.1443, 0, 0.426], ["Ga", "4i", 0.339, 0, 0.7053], ["Ga", "4i", 0.4979, 0, 0.6902]], "relaxed_in": "r²SCAN", "starting_structure": "a calculated one from the Alexandria database"}, "ground_state": {"method": "r²SCAN", "program": "dft", "energy_above_hull_meV_per_atom": 94, "magnetic_order": "none"}, "notes_on_the_results": {"notes": ["By Löwdin's projections in the DFT code, Au1's d orbitals hold 9.55 electrons, and dxy + dx²−y² − (dxz + dyz)/2 − dz² is −0.02, with z along the axis of Vzz; Au2's d orbitals hold 9.55 electrons, and dxy + dx²−y² − (dxz + dyz)/2 − dz² is −0.03, with z along the axis of Vzz. These counts move charge from anions to cations, so they compare only between sites with like neighbours, and to about 0.03 electron. A positive imbalance makes Vzz more positive, but uneven p orbitals, which aren't counted, often outweigh it.", "The gradient at Au1 and Au2 is less sure than the known error says. Those of linear gold(I) were 11 to 38% too small, and those of square-planar gold(III) up to 1.9 mm/s off, most of all where the measured one is near zero.", "At Sr1, Sr2, Ga1, Ga2, Ga3 and Ga4, a coarser mesh of k-points may change the gradient by up to a quarter, or by 0.04 × 10²¹ V/m² where it is small.", "Where the asymmetry is near 1, Vzz's sign and axis say little."]}, "run_times": {"this_property": ["r²SCAN single point with electric field gradients (14 atoms, 675 k-points): 41 s on 16 vCPUs (Intel Xeon).", "r²SCAN single point with electric field gradients on a coarser k-mesh as a check (14 atoms, 324 k-points): 2.5 min on 4 vCPUs (Intel Xeon).", "r²SCAN single point (14 atoms, 324 k-points): 25 s on 16 vCPUs (AMD EPYC).", "Together these used 28 vCPU-minutes."]}}